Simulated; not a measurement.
{"formula": "Rb2NdSmS4", "space_group": "P2/m", "property": "band gap", "method": {"name": "HSE06, without phonons or spin–orbit coupling", "program": "our DFT code", "known_error": "In our tests on six semiconductors with 4f electrons in the core, HSE06's gap was narrower than the measured one, mostly an edge of absorption, by 0.35 eV on average and by up to 0.6."}, "notes": ["Real 4f levels can lie within the gap, and absorb light below it.", "Coordinates of k are in the reciprocal axes of the conventional cell.", "The remaining notes are on the crystal's structure and ground state.", "Nd and Sm are calculated as trivalent, with their 4f electrons held in the core, so those moments and levels are left out. Their PAW files are pslibrary's, regenerated with an added f projector that was set by agreement with VASP.", "Sm's empty 4f level may really lie below the conduction band, and narrow the gap."], "structure": {"cell": {"a": 7.21, "b": 4.163, "c": 7.998, "beta": 107.49}, "sites": [["Rb", "1a", 0, 0, 0], ["Rb", "1e", 0.5, 0.5, 0], ["Nd", "1f", 0, 0.5, 0.5], ["Sm", "1g", 0.5, 0, 0.5], ["S", "2m", 0.2363, 0, 0.6995], ["S", "2n", 0.2703, 0.5, 0.3018]], "relaxed_in": "r²SCAN+rVV10", "starting_structure": "a calculated one from the Alexandria database"}, "values": {"band_gap_eV": 3.12, "gap_type": "direct", "valence_top_at": "Γ", "conduction_bottom_at": "Γ", "least_direct_gap_eV": 3.12}, "ground_state": {"method": "r²SCAN+rVV10", "program": "our DFT code", "energy_above_hull_meV_per_atom": 1, "band_gap_eV": 2.53, "magnetic_order_without_4f_moments": "none"}, "notes_on_the_results": {"notes": ["The conduction bands are as low at the zone-boundary point k = (0.5, 0.5, −0.5), to within 0.01 eV."]}, "run_times": {"this_property": ["Our DFT code, HSE06 single point with band energies (8 atoms, 48 k-points, bands at 4 k-points): 84 s on 16 vCPUs (Intel Xeon)."]}}